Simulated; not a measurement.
{"material": "amorphous Y₀.₈Zr₀.₂O₁.₆ on GaSb", "family": "amorphous insulators on silicon, germanium and other cubic channels", "design": {"channel": "GaSb", "host": "Y", "guest": "Zr", "share": 0.2, "nitrogen": 0}, "what": "one periodic stack of amorphous Y₀.₈Zr₀.₂O₁.₆ and GaSb(001), with two interfaces", "formula": "Ga48Y44Zr11O100Sb40", "method": "A stack is periodic, with two abrupt interfaces on GaSb(001), and has no native oxide, interlayer, hydrogen or fixed charge. Both of the channel's faces end in Ga. The insulator has just enough extra anions to take the electrons of the faces' cut bonds. The insulator was melted and quenched between the faces by the learned potential PET-MAD, with every mass set to 25 u, under restraints that keep the channel whole, its back bonds free of anions, the anions apart and the film unpolarised. Then r²SCAN relaxed it for up to about eight steps at one k-point, with the channel's inner planes held, and lined up the two sides by the potentials at their atoms. The insulator's edges are medians over 6 cells of the glass alone, which PET-MAD quenched and r²SCAN relaxed. They are from PBE0 with 1/ε∞ of exact exchange, in one snapshot of PET-MAD's zero-point and 300 K vibrations. The channel's edges are HSE06's at r²SCAN's lattice, with the valence edge raised as spin–orbit coupling raises r²SCAN's. The code is our DFT code, but for the channel's lattice and spin–orbit shift and the glass's ε∞, which are VASP's.", "check_against_measurements": {"summary": "This method failed its check, against internal photoemission from one group on 12 channels and photoemission from seven groups on silicon. Between channels, a change in the insulator's conduction edge over the channel's valence edge was 0.68 eV off (root mean square), where 0.5 was allowed and predicting no change gives 0.70. A change of insulator was 0.69 eV off for electrons, against 0.64, and 0.87 for holes, against 0.92. Without silica, both were about twice as far off as predicting no change. Against internal photoemission, the conduction edges of insulators other than silica lay 0.5 eV too low on silicon, on average, and 0.5 eV too high on germanium. Barriers for holes were 0.7 eV too high on average, and Al₂O₃'s and HfO₂'s on silicon 0.9 to 2.3 eV too high. Nine of the alloy channels weren't compared, SiGe among them. The channel's gap, which the barrier for electrons subtracts, is unchecked, as are the density, the permittivity and the bonds.", "properties": {}}, "caveats": ["The potential feels no long-range field, and it sets where the ions near the interface end up, and so the interface's dipole. Melting eight pairs again in r²SCAN moved their mean barriers by up to 0.7 eV, and the standard errors leave that out.", "A stack has a gap if r²SCAN gives it over 0.3 eV at its one k-point. The others are averaged in, and the mean is unsound if they are the majority.", "By our own rule, a cell is partly crystallised if its cations' strongest Bragg peak is over half a perfect crystal's. Glassy ones have 0.15 to 0.4 of it, and some lie between.", "The hybrid's gaps of these glasses can miss those of real films by about 2 eV either way. Silica's is 9.9 eV against a measured 8.9 (Afanas'ev and Stesmans, 2000)."], "this_stack": {"electron_barrier_ev": 1.921, "hole_barrier_ev": 3.169, "r2scan_gap_at_one_k_point_ev": 1.065}, "mean_of_all_stacks": {"electron_barrier_ev": 1.98, "hole_barrier_ev": 3.11, "percent_with_a_gap": 100.0}, "partly_crystallised": false, "strongest_bragg_peak_of_the_cations": 0.213, "mean_atom_of_the_channel_faces": {"bonds_to_insulator_anions": 2.0, "bonds_to_insulator_cations": 0.0, "bonds_along_the_face": 0.0, "share_with_under_four_bonds": 0.062}, "largest_force_left_ev_angstrom": 0.118, "quench_ps": 13.8, "structure_from_learned_potential": {"lattice_angstrom": [[12.272, 0.0, 0.0], [0.0, 12.272, 0.0], [0.0, 0.0, 32.573]], "sites_fractional": [["Ga", 0.9922, 0.9905, 0.4629], ["Ga", 0.2985, 0.2819, 0.483], ["Ga", 0.0004, 0.5392, 0.4732], ["Ga", 0.2061, 0.7245, 0.4741], ["Ga", 0.5389, 0.0403, 0.4776], ["Ga", 0.7394, 0.2391, 0.4721], ["Ga", 0.4859, 0.4866, 0.4703], ["Ga", 0.7847, 0.8001, 0.4684], ["Sb", 0.1284, 0.3811, 0.4347], ["Sb", 0.3817, 0.1326, 0.4297], ["Sb", 0.1291, 0.8722, 0.4214], ["Sb", 0.366, 0.6264, 0.4281], ["Sb", 0.6284, 0.3779, 0.4242], ["Sb", 0.8744, 0.1322, 0.4225], ["Sb", 0.6255, 0.8898, 0.426], ["Sb", 0.8719, 0.6398, 0.4214], ["Ga", 0.0074, 0.2582, 0.3797], ["Ga", 0.2561, 0.005, 0.3785], ["Ga", 0.0025, 0.7539, 0.3745], ["Ga", 0.2482, 0.4982, 0.3795], ["Ga", 0.5026, 0.2516, 0.3777], ["Ga", 0.7515, 0.0044, 0.3761], ["Ga", 0.4982, 0.7512, 0.38], ["Ga", 0.7512, 0.5026, 0.3768], ["Sb", 0.125, 0.125, 0.3297], ["Sb", 0.375, 0.375, 0.3297], ["Sb", 0.125, 0.625, 0.3297], ["Sb", 0.375, 0.875, 0.3297], ["Sb", 0.625, 0.125, 0.3297], ["Sb", 0.875, 0.375, 0.3297], ["Sb", 0.625, 0.625, 0.3297], ["Sb", 0.875, 0.875, 0.3297], ["Ga", 0.0, 0.0, 0.2826], ["Ga", 0.25, 0.25, 0.2826], ["Ga", 0.0, 0.5, 0.2826], ["Ga", 0.25, 0.75, 0.2826], ["Ga", 0.5, 0.0, 0.2826], ["Ga", 0.75, 0.25, 0.2826], ["Ga", 0.5, 0.5, 0.2826], ["Ga", 0.75, 0.75, 0.2826], ["Sb", 0.125, 0.375, 0.2355], ["Sb", 0.375, 0.125, 0.2355], ["Sb", 0.125, 0.875, 0.2355], ["Sb", 0.375, 0.625, 0.2355], ["Sb", 0.625, 0.375, 0.2355], ["Sb", 0.875, 0.125, 0.2355], ["Sb", 0.625, 0.875, 0.2355], ["Sb", 0.875, 0.625, 0.2355], ["Ga", 0.0, 0.25, 0.1884], ["Ga", 0.25, 0.0, 0.1884], ["Ga", 0.0, 0.75, 0.1884], ["Ga", 0.25, 0.5, 0.1884], ["Ga", 0.5, 0.25, 0.1884], ["Ga", 0.75, 0.0, 0.1884], ["Ga", 0.5, 0.75, 0.1884], ["Ga", 0.75, 0.5, 0.1884], ["Sb", 0.125, 0.125, 0.1413], ["Sb", 0.375, 0.375, 0.1413], ["Sb", 0.125, 0.625, 0.1413], ["Sb", 0.375, 0.875, 0.1413], ["Sb", 0.625, 0.125, 0.1413], ["Sb", 0.875, 0.375, 0.1413], ["Sb", 0.625, 0.625, 0.1413], ["Sb", 0.875, 0.875, 0.1413], ["Ga", 0.9981, 0.0036, 0.0926], ["Ga", 0.2499, 0.2475, 0.0902], ["Ga", 0.0078, 0.4937, 0.0931], ["Ga", 0.2547, 0.7464, 0.0933], ["Ga", 0.5117, 0.9905, 0.0936], ["Ga", 0.7465, 0.2509, 0.0954], ["Ga", 0.4904, 0.5113, 0.0949], ["Ga", 0.748, 0.7495, 0.0948], ["Sb", 0.1156, 0.365, 0.0381], ["Sb", 0.3958, 0.1224, 0.0463], ["Sb", 0.1465, 0.8938, 0.0466], ["Sb", 0.3553, 0.6076, 0.0447], ["Sb", 0.6223, 0.3829, 0.0518], ["Sb", 0.8574, 0.1227, 0.0463], ["Sb", 0.6282, 0.8617, 0.043], ["Sb", 0.8736, 0.6186, 0.0495], ["Ga", 0.948, 0.2619, 0.9953], ["Ga", 0.3225, 0.9755, 0.9949], ["Ga", 0.0024, 0.7635, 0.0181], ["Ga", 0.2415, 0.4315, 0.9755], ["Ga", 0.4959, 0.2728, 0.9998], ["Ga", 0.7314, 0.0048, 0.9949], ["Ga", 0.4785, 0.7422, 0.0023], ["Ga", 0.764, 0.4788, 0.0024], ["Y", 0.0164, 0.7984, 0.8095], ["Y", 0.0695, 0.1194, 0.8278], ["O", 0.2471, 0.0173, 0.5812], ["O", 0.4666, 0.1693, 0.8015], ["O", 0.5106, 0.6599, 0.9518], ["O", 0.1973, 0.4894, 0.8132], ["O", 0.8471, 0.6114, 0.595], ["Y", 0.4043, 0.0441, 0.8463], ["Y", 0.8918, 0.2697, 0.7288], ["O", 0.02, 0.3271, 0.6835], ["Y", 0.839, 0.5491, 0.7535], ["Y", 0.1947, 0.9607, 0.9052], ["O", 0.6933, 0.4304, 0.5806], ["O", 0.2701, 0.0597, 0.9522], ["Y", 0.4782, 0.6429, 0.6125], ["O", 0.9502, 0.3935, 0.7741], ["Zr", 0.6013, 0.1325, 0.9159], ["Y", 0.2154, 0.8977, 0.7468], ["O", 0.3819, 0.3867, 0.8844], ["O", 0.1933, 0.7645, 0.8], ["O", 0.5854, 0.3406, 0.6729], ["O", 0.4567, 0.8335, 0.5952], ["Y", 0.8749, 0.5809, 0.8564], ["O", 0.5695, 0.2921, 0.9491], ["Y", 0.5265, 0.6699, 0.7171], ["O", 0.5707, 0.5258, 0.5146], ["Y", 0.6185, 0.8604, 0.5618], ["Y", 0.1231, 0.1326, 0.5591], ["O", 0.5348, 0.181, 0.7245], ["Y", 0.6517, 0.8654, 0.8594], ["O", 0.42, 0.4739, 0.5959], ["O", 0.3937, 0.0699, 0.6334], ["O", 0.761, 0.4851, 0.811], ["Y", 0.3983, 0.1042, 0.5659], ["Y", 0.7585, 0.7132, 0.6402], ["O", 0.7281, 0.7617, 0.5181], ["Zr", 0.9677, 0.2109, 0.6353], ["O", 0.6621, 0.2746, 0.8634], ["O", 0.5419, 0.4148, 0.7828], ["O", 0.3002, 0.5462, 0.9437], ["O", 0.984, 0.1981, 0.9448], ["Y", 0.2003, 0.3343, 0.6883], ["O", 0.9006, 0.5299, 0.5179], ["O", 0.3422, 0.8912, 0.877], ["O", 0.3874, 0.8486, 0.9764], ["O", 0.6291, 0.1526, 0.4958], ["Y", 0.2386, 0.4926, 0.8776], ["O", 0.5723, 0.0152, 0.8746], ["Y", 0.5275, 0.391, 0.5577], ["O", 0.17, 0.4676, 0.7341], ["O", 0.7197, 0.2344, 0.7703], ["O", 0.6639, 0.8727, 0.6291], ["O", 0.1792, 0.356, 0.9293], ["O", 0.2398, 0.1089, 0.8666], ["O", 0.9064, 0.1286, 0.6861], ["Y", 0.2885, 0.8365, 0.5733], ["Y", 0.4719, 0.4677, 0.9368], ["O", 0.0558, 0.495, 0.5835], ["O", 0.4095, 0.711, 0.6683], ["O", 0.3063, 0.6499, 0.8648], ["Y", 0.8127, 0.309, 0.8248], ["Zr", 0.613, 0.3313, 0.7374], ["O", 0.9956, 0.8235, 0.5777], ["O", 0.8941, 0.8917, 0.4869], ["O", 0.0103, 0.0277, 0.6079], ["Y", 0.0171, 0.3347, 0.8993], ["O", 0.0985, 0.6361, 0.4996], ["O", 0.0895, 0.959, 0.6907], ["O", 0.6331, 0.6878, 0.5854], ["O", 0.3535, 0.9539, 0.7887], ["O", 0.8257, 0.6472, 0.9217], ["O", 0.8719, 0.8603, 0.6619], ["O", 0.8478, 0.9635, 0.9598], ["Zr", 0.025, 0.8609, 0.6392], ["O", 0.7219, 0.6823, 0.8539], ["O", 0.1498, 0.1786, 0.6422], ["Y", 0.9542, 0.0051, 0.7366], ["Y", 0.3701, 0.7388, 0.9168], ["Y", 0.7309, 0.8334, 0.7496], ["O", 0.4241, 0.6523, 0.775], ["Y", 0.7287, 0.3583, 0.9213], ["O", 0.19, 0.7838, 0.9256], ["O", 0.4029, 0.3827, 0.5014], ["O", 0.3584, 0.2473, 0.687], ["O", 0.3057, 0.0147, 0.7048], ["Y", 0.3695, 0.7808, 0.8227], ["O", 0.2751, 0.2148, 0.5343], ["O", 0.4522, 0.1813, 0.8905], ["O", 0.0592, 0.5367, 0.8959], ["O", 0.8624, 0.408, 0.8802], ["O", 0.7613, 0.1713, 0.9233], ["O", 0.0502, 0.6913, 0.6404], ["O", 0.0316, 0.0504, 0.5131], ["Y", 0.9983, 0.6511, 0.5617], ["Y", 0.7686, 0.018, 0.6554], ["O", 0.7949, 0.2717, 0.5236], ["O", 0.0352, 0.0102, 0.8837], ["O", 0.881, 0.3756, 0.6297], ["Zr", 0.8956, 0.0811, 0.9082], ["O", 0.1981, 0.4886, 0.6491], ["O", 0.2036, 0.2491, 0.7564], ["O", 0.7555, 0.0052, 0.7264], ["Y", 0.8918, 0.3863, 0.5627], ["O", 0.5884, 0.5049, 0.8833], ["Y", 0.9973, 0.5097, 0.6501], ["O", 0.5272, 0.2218, 0.5898], ["O", 0.8199, 0.9362, 0.8797], ["O", 0.8503, 0.5776, 0.6829], ["Y", 0.5019, 0.3132, 0.8418], ["O", 0.6087, 0.0566, 0.9692], ["O", 0.979, 0.7644, 0.9628], ["O", 0.617, 0.6001, 0.6618], ["O", 0.5031, 0.995, 0.531], ["O", 0.9206, 0.1909, 0.8621], ["O", 0.2685, 0.8064, 0.512], ["O", 0.6738, 0.5084, 0.9573], ["O", 0.7429, 0.9927, 0.5624], ["O", 0.1044, 0.3017, 0.8418], ["O", 0.6808, 0.6537, 0.758], ["O", 0.8123, 0.1631, 0.6139], ["Y", 0.6038, 0.5823, 0.8166], ["Zr", 0.224, 0.0318, 0.6503], ["Y", 0.7218, 0.5925, 0.5414], ["Y", 0.722, 0.4499, 0.6506], ["O", 0.9457, 0.6361, 0.7985], ["O", 0.0111, 0.2583, 0.5766], ["Y", 0.2412, 0.4903, 0.5857], ["Zr", 0.0664, 0.6883, 0.9186], ["O", 0.8516, 0.3719, 0.976], ["O", 0.2039, 0.861, 0.635], ["O", 0.598, 0.0704, 0.6583], ["Y", 0.2433, 0.6102, 0.767], ["Y", 0.2276, 0.683, 0.6592], ["Zr", 0.499, 0.1995, 0.658], ["Y", 0.5036, 0.9093, 0.6567], ["Zr", 0.6588, 0.6441, 0.9147], ["O", 0.5173, 0.7394, 0.8639], ["O", 0.9019, 0.8493, 0.7636], ["Zr", 0.1162, 0.3741, 0.7839], ["O", 0.7554, 0.3987, 0.7193], ["O", 0.2831, 0.6575, 0.5922], ["O", 0.5807, 0.832, 0.7101], ["Zr", 0.8453, 0.8234, 0.9235], ["O", 0.2098, 0.7327, 0.7204], ["O", 0.6841, 0.8072, 0.9266], ["O", 0.9752, 0.7594, 0.8772], ["Y", 0.9134, 0.9592, 0.5513], ["Y", 0.6966, 0.161, 0.5637], ["O", 0.3713, 0.3413, 0.9747], ["Y", 0.2989, 0.2226, 0.9179], ["O", 0.6434, 0.9184, 0.7961], ["Y", 0.6332, 0.0773, 0.767], ["Y", 0.3551, 0.1505, 0.7463], ["O", 0.9544, 0.159, 0.7748], ["O", 0.0846, 0.9701, 0.7856]]}, "structure_after_r2scan": {"lattice_angstrom": [[12.272, 0.0, 0.0], [0.0, 12.272, 0.0], [0.0, 0.0, 32.573]], "sites_fractional": [["Ga", 0.9829, 0.9786, 0.4648], ["Ga", 0.2967, 0.2745, 0.4807], ["Ga", 0.9977, 0.5353, 0.4713], ["Ga", 0.1957, 0.726, 0.4746], ["Ga", 0.5364, 0.0329, 0.4793], ["Ga", 0.7255, 0.232, 0.4755], ["Ga", 0.4787, 0.4851, 0.469], ["Ga", 0.7866, 0.7908, 0.468], ["Sb", 0.1257, 0.376, 0.4351], ["Sb", 0.383, 0.1273, 0.429], ["Sb", 0.1247, 0.8725, 0.421], ["Sb", 0.3605, 0.6292, 0.4293], ["Sb", 0.6246, 0.3748, 0.4247], ["Sb", 0.8671, 0.1272, 0.4256], ["Sb", 0.6285, 0.8888, 0.4269], ["Sb", 0.8722, 0.6366, 0.4194], ["Ga", 0.0021, 0.253, 0.3808], ["Ga", 0.255, 0.004, 0.3784], ["Ga", 0.0021, 0.7531, 0.3737], ["Ga", 0.2468, 0.4974, 0.3802], ["Ga", 0.5014, 0.249, 0.3775], ["Ga", 0.7503, 0.0037, 0.3761], ["Ga", 0.4977, 0.7518, 0.381], ["Ga", 0.7487, 0.4994, 0.3767], ["Sb", 0.125, 0.125, 0.3297], ["Sb", 0.375, 0.375, 0.3297], ["Sb", 0.125, 0.625, 0.3297], ["Sb", 0.375, 0.875, 0.3297], ["Sb", 0.625, 0.125, 0.3297], ["Sb", 0.875, 0.375, 0.3297], ["Sb", 0.625, 0.625, 0.3297], ["Sb", 0.875, 0.875, 0.3297], ["Ga", 0.0, 0.0, 0.2826], ["Ga", 0.25, 0.25, 0.2826], ["Ga", 0.0, 0.5, 0.2826], ["Ga", 0.25, 0.75, 0.2826], ["Ga", 0.5, 0.0, 0.2826], ["Ga", 0.75, 0.25, 0.2826], ["Ga", 0.5, 0.5, 0.2826], ["Ga", 0.75, 0.75, 0.2826], ["Sb", 0.125, 0.375, 0.2355], ["Sb", 0.375, 0.125, 0.2355], ["Sb", 0.125, 0.875, 0.2355], ["Sb", 0.375, 0.625, 0.2355], ["Sb", 0.625, 0.375, 0.2355], ["Sb", 0.875, 0.125, 0.2355], ["Sb", 0.625, 0.875, 0.2355], ["Sb", 0.875, 0.625, 0.2355], ["Ga", 0.0, 0.25, 0.1884], ["Ga", 0.25, 0.0, 0.1884], ["Ga", 0.0, 0.75, 0.1884], ["Ga", 0.25, 0.5, 0.1884], ["Ga", 0.5, 0.25, 0.1884], ["Ga", 0.75, 0.0, 0.1884], ["Ga", 0.5, 0.75, 0.1884], ["Ga", 0.75, 0.5, 0.1884], ["Sb", 0.125, 0.125, 0.1413], ["Sb", 0.375, 0.375, 0.1413], ["Sb", 0.125, 0.625, 0.1413], ["Sb", 0.375, 0.875, 0.1413], ["Sb", 0.625, 0.125, 0.1413], ["Sb", 0.875, 0.375, 0.1413], ["Sb", 0.625, 0.625, 0.1413], ["Sb", 0.875, 0.875, 0.1413], ["Ga", 0.9985, 0.004, 0.0918], ["Ga", 0.2511, 0.2459, 0.0896], ["Ga", 0.0096, 0.4922, 0.0923], ["Ga", 0.2545, 0.7463, 0.0929], ["Ga", 0.5126, 0.9897, 0.0932], ["Ga", 0.7482, 0.2488, 0.0946], ["Ga", 0.4915, 0.5096, 0.0942], ["Ga", 0.7491, 0.748, 0.0945], ["Sb", 0.1173, 0.3621, 0.0366], ["Sb", 0.3974, 0.1203, 0.045], ["Sb", 0.1477, 0.8932, 0.045], ["Sb", 0.3538, 0.6053, 0.0438], ["Sb", 0.623, 0.3807, 0.0504], ["Sb", 0.856, 0.1187, 0.0441], ["Sb", 0.6286, 0.8591, 0.042], ["Sb", 0.8735, 0.6167, 0.0484], ["Ga", 0.9492, 0.2587, 0.9941], ["Ga", 0.3225, 0.972, 0.994], ["Ga", 0.0012, 0.7635, 0.0168], ["Ga", 0.247, 0.4262, 0.9737], ["Ga", 0.5009, 0.2681, 0.9976], ["Ga", 0.7319, 0.9974, 0.9916], ["Ga", 0.4795, 0.7389, 0.0014], ["Ga", 0.7645, 0.4765, 0.0007], ["Y", 0.0253, 0.7893, 0.8083], ["Y", 0.0742, 0.1136, 0.8264], ["O", 0.2589, 0.0077, 0.5819], ["O", 0.4717, 0.1657, 0.7977], ["O", 0.5143, 0.656, 0.951], ["O", 0.211, 0.4839, 0.8095], ["O", 0.8528, 0.5739, 0.5958], ["Y", 0.4074, 0.0394, 0.8429], ["Y", 0.8997, 0.2618, 0.7267], ["O", 0.0256, 0.3209, 0.68], ["Y", 0.849, 0.54, 0.7511], ["Y", 0.201, 0.9562, 0.9035], ["O", 0.6787, 0.4245, 0.5812], ["O", 0.2767, 0.0564, 0.95], ["Y", 0.4895, 0.6217, 0.6124], ["O", 0.958, 0.3849, 0.7719], ["Zr", 0.6076, 0.1281, 0.9105], ["Y", 0.2227, 0.8889, 0.745], ["O", 0.3862, 0.3797, 0.8818], ["O", 0.2044, 0.7551, 0.7969], ["O", 0.5932, 0.3335, 0.6712], ["O", 0.4715, 0.8152, 0.5986], ["Y", 0.88, 0.5755, 0.8548], ["O", 0.5736, 0.2851, 0.9464], ["Y", 0.5384, 0.6591, 0.7145], ["O", 0.5654, 0.5191, 0.5134], ["Y", 0.6253, 0.8447, 0.5569], ["Y", 0.1317, 0.1142, 0.5561], ["O", 0.5453, 0.1616, 0.7195], ["Y", 0.6593, 0.8599, 0.8562], ["O", 0.4192, 0.4599, 0.5924], ["O", 0.4069, 0.0577, 0.6337], ["O", 0.7688, 0.4783, 0.8091], ["Y", 0.4037, 0.0965, 0.564], ["Y", 0.7769, 0.7079, 0.6346], ["O", 0.7222, 0.7395, 0.5142], ["Zr", 0.9802, 0.2018, 0.6329], ["O", 0.666, 0.268, 0.8617], ["O", 0.5515, 0.4057, 0.7792], ["O", 0.3057, 0.5397, 0.9415], ["O", 0.9867, 0.1954, 0.9436], ["Y", 0.2068, 0.3299, 0.6853], ["O", 0.8975, 0.521, 0.5155], ["O", 0.3491, 0.8875, 0.8748], ["O", 0.3893, 0.8455, 0.9754], ["O", 0.6079, 0.1564, 0.5008], ["Y", 0.2435, 0.4878, 0.8749], ["O", 0.584, 0.017, 0.8652], ["Y", 0.5244, 0.3768, 0.5534], ["O", 0.1765, 0.4632, 0.7304], ["O", 0.7262, 0.2238, 0.7692], ["O", 0.6896, 0.8729, 0.6225], ["O", 0.1841, 0.3512, 0.9274], ["O", 0.2444, 0.1034, 0.8641], ["O", 0.9145, 0.1217, 0.6835], ["Y", 0.3032, 0.8276, 0.5739], ["Y", 0.4764, 0.4619, 0.9343], ["O", 0.0592, 0.4847, 0.5772], ["O", 0.408, 0.6472, 0.6704], ["O", 0.3123, 0.6451, 0.8638], ["Y", 0.818, 0.303, 0.8233], ["Zr", 0.6217, 0.3186, 0.7347], ["O", 0.9279, 0.8036, 0.5872], ["O", 0.8964, 0.8744, 0.4908], ["O", 0.0403, 0.9926, 0.6069], ["Y", 0.0224, 0.3295, 0.8974], ["O", 0.0914, 0.6324, 0.4987], ["O", 0.095, 0.9457, 0.6899], ["O", 0.6466, 0.6778, 0.585], ["O", 0.3636, 0.9441, 0.7862], ["O", 0.8268, 0.6417, 0.9195], ["O", 0.8823, 0.8502, 0.6712], ["O", 0.8529, 0.9567, 0.9582], ["Zr", 0.0276, 0.846, 0.6397], ["O", 0.7269, 0.6772, 0.851], ["O", 0.1526, 0.1666, 0.6406], ["Y", 0.9622, 0.9951, 0.7358], ["Y", 0.3756, 0.7356, 0.9154], ["Y", 0.7409, 0.8255, 0.7445], ["O", 0.4381, 0.6464, 0.774], ["Y", 0.7337, 0.3532, 0.9201], ["O", 0.1954, 0.7799, 0.9237], ["O", 0.3926, 0.3819, 0.499], ["O", 0.3669, 0.2459, 0.6843], ["O", 0.3025, 0.0123, 0.7035], ["Y", 0.3787, 0.7735, 0.8211], ["O", 0.2794, 0.2006, 0.5312], ["O", 0.4567, 0.1748, 0.887], ["O", 0.0645, 0.5315, 0.8936], ["O", 0.8673, 0.4023, 0.8785], ["O", 0.7672, 0.167, 0.9214], ["O", 0.0561, 0.6767, 0.6323], ["O", 0.0256, 0.0383, 0.5145], ["Y", 0.9921, 0.6451, 0.5608], ["Y", 0.7841, 0.0074, 0.6572], ["O", 0.7884, 0.2634, 0.5261], ["O", 0.041, 0.0065, 0.8828], ["O", 0.8814, 0.3481, 0.6249], ["Zr", 0.9011, 0.0762, 0.9076], ["O", 0.1967, 0.4768, 0.6436], ["O", 0.2114, 0.2469, 0.7532], ["O", 0.7576, 0.0018, 0.7258], ["Y", 0.9063, 0.3738, 0.5587], ["O", 0.5915, 0.5005, 0.8802], ["Y", 0.0009, 0.4961, 0.6449], ["O", 0.5242, 0.2167, 0.5885], ["O", 0.8253, 0.9317, 0.8778], ["O", 0.8651, 0.5648, 0.6812], ["Y", 0.5067, 0.309, 0.8389], ["O", 0.6136, 0.0454, 0.9623], ["O", 0.9824, 0.7562, 0.9611], ["O", 0.6342, 0.5957, 0.6601], ["O", 0.4917, 0.9725, 0.5299], ["O", 0.9264, 0.1853, 0.8604], ["O", 0.2386, 0.8059, 0.5169], ["O", 0.6749, 0.5033, 0.955], ["O", 0.7302, 0.9867, 0.5466], ["O", 0.1103, 0.2981, 0.8393], ["O", 0.6923, 0.646, 0.755], ["O", 0.8464, 0.1099, 0.6038], ["Y", 0.6122, 0.5764, 0.8136], ["Zr", 0.2229, 0.0164, 0.6485], ["Y", 0.7203, 0.5728, 0.5401], ["Y", 0.7297, 0.4449, 0.6476], ["O", 0.9547, 0.628, 0.7968], ["O", 0.0234, 0.2435, 0.5738], ["Y", 0.245, 0.4854, 0.5801], ["Zr", 0.0732, 0.6824, 0.9174], ["O", 0.8528, 0.3691, 0.9748], ["O", 0.209, 0.8443, 0.6333], ["O", 0.624, 0.0787, 0.6439], ["Y", 0.2564, 0.6038, 0.7627], ["Y", 0.2331, 0.6641, 0.6566], ["Zr", 0.5062, 0.1959, 0.6543], ["Y", 0.53, 0.9159, 0.6501], ["Zr", 0.6599, 0.6404, 0.9122], ["O", 0.5238, 0.7352, 0.864], ["O", 0.9046, 0.8476, 0.7664], ["Zr", 0.1253, 0.3698, 0.7813], ["O", 0.7632, 0.3879, 0.7171], ["O", 0.2955, 0.6488, 0.5903], ["O", 0.5883, 0.8229, 0.7024], ["Zr", 0.8499, 0.8168, 0.9212], ["O", 0.212, 0.726, 0.7167], ["O", 0.6887, 0.8031, 0.9239], ["O", 0.9813, 0.7524, 0.8755], ["Y", 0.9031, 0.9591, 0.5557], ["Y", 0.6978, 0.1466, 0.5675], ["O", 0.376, 0.3355, 0.9721], ["Y", 0.3049, 0.2184, 0.9156], ["O", 0.6475, 0.9006, 0.7917], ["Y", 0.6354, 0.067, 0.7686], ["Y", 0.3616, 0.1461, 0.7419], ["O", 0.9626, 0.1497, 0.7723], ["O", 0.0932, 0.9614, 0.7843]]}, "definitions": "The barrier for holes is the channel's valence edge less the insulator's, and that for electrons is the insulator's conduction edge less the channel's. By our own rule, the glass's valence edge passes over one filled level for every 20 anions, which in oxides usually puts it 0.2 to 0.7 eV under the highest, and with nitrogen can put it further. Its conduction edge passes over up to as many empty levels that are spread over fewer than ten atoms.", "run_times": ["r²SCAN and HSE06 on the channel's crystal in our DFT code (8 atoms): 64 s on 16 vCPUs (AMD EPYC).", "melt, quench and vibrations of the glass with PET-MAD, 6 runs (104 atoms): 812 to 2,100 s each on 4 vCPUs (AMD EPYC, Intel Xeon).", "r²SCAN relaxation of the glass in our DFT code, 6 runs (104 atoms): 89 to 534 s each on 16 vCPUs (AMD EPYC).", "levels of the glass in our DFT code, once with HSE06 and twice with dielectric-dependent PBE0, 6 runs (104 atoms): 220 to 393 s each on 16 vCPUs (AMD EPYC).", "melt and quench of the insulator on the channel with PET-MAD, 10 runs (243 atoms): 557 to 1,540 s each on 16 vCPUs (AMD EPYC, Intel Xeon).", "r²SCAN relaxation of the stack in our DFT code, 10 runs (243 atoms): 307 to 1,612 s each on 16 vCPUs (AMD EPYC, Intel Xeon)."]}